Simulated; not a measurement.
{"formula": "Li2MnSnS4", "space_group": "Pna2_1", "property": "lattice thermal conductivity", "of": {"temperature_K": 300}, "method": {"name": "the phonons' Boltzmann equation with three-phonon, four-phonon and isotope scattering but none by spins, and wave-like tunnelling between branches, on forces from r²SCAN", "program": "The DFT code, phono3py 4.13 and FourPhonon 1.3, with our own scripts for the force constants", "known_error": "In our test of r²SCAN near 300 K on 44 crystals that are bonded in three dimensions, it lay typically 13% above single crystals' measured values and 50% above polycrystals', and one in ten was off by a factor of 2. None of those was a metal or a magnet, or held hydrogen."}, "notes": ["The crystal is taken as perfectly ordered, and any mixing of its elements on one kind of site, as in a solid solution, would usually lower the conductivity, and greatly if their masses differ widely.", "The conductivity is a mean over directions, for the perfect lattice as it is at 0 K, whether or not that survives to this temperature.", "The force constants were fitted to the forces in 70 randomly displaced supercells, with Born charges found by perturbation theory with PBEsol+U, on the crystal as relaxed in that, with a U of 3.9 eV on Mn.", "The forces are those of the antiferromagnetic state that was calculated, at 0 K. Heat that the spins carry is left out, and so is their scattering of phonons. That scattering would lower the lattice's part, above all where the spins are disordered. In our test at 300 K, MnF₂, MnO and MnTe, and NiO and Fe₂O₃ with a U, came out at 0.7 to 1.4 times their measured conductivities, but Cr₂O₃ at 3.4 times.", "The strongest bonds set the cubic forces' share, which says little of a loosely held atom.", "The carriers' medians are weighted by the heat that each mode carries, and that of the free path needn't be the product of the other two. These medians follow whichever modes still carry the heat, so more scattering can raise them.", "Branches are counted from the lowest at each wavevector.", "The phonons' mesh has 147 wavevectors, and a listed mode's share of the heat is that of all its equivalent wavevectors together. The modes nearest Γ also stand for the longer waves that the mesh misses, so their shares, and those of the lowest frequencies, depend on the mesh.", "Tunnelling between branches is in the conductivity, and is left out of the shares of the heat and of the medians.", "This cell is nearly made up of copies of a smaller one, whose branches it folds together, so tunnelling's share isn't settled. In our test, on structures that a learned potential relaxed and with its forces, practically pure MgO, Si and AlN in cells of 16 to 64 atoms got 11 to 25% less conductivity than in their own cells, and up to 22% of it counted as tunnelling, against under 1%.", "An element's sites are numbered in the order in which the structure lists them.", "The heat capacity and the diffusivity too are the vibrations' alone.", "Wavevectors q are in the reciprocal axes of the conventional cell.", "The values leave out spin–orbit coupling.", "The remaining notes are on the crystal's structure and ground state.", "r²SCAN can choose the wrong magnetic order, or give one to a crystal that really has none."], "caution": "The crystal's structure or ground state is in some doubt; see the notes after the results.", "values": {"conductivity_W_per_m_K": 5.8, "conductivity_by_axis_W_per_m_K": {"a": 4.7, "b": 5.5, "c": 7.3}, "isotopically_pure_conductivity_W_per_m_K": 6.0, "conductivity_in_100_nm_grains_W_per_m_K": 3.0, "conductivity_by_axis_within_one_100_nm_grain_W_per_m_K": {"a": 2.4, "b": 2.8, "c": 3.8}, "frequency_below_which_heat_is_carried_in_100_nm_grains_cm-1": {"50%": 49, "90%": 113}, "percent_of_heat_by_the_lowest_three_branches_in_100_nm_grains": 53, "lattice_thermal_diffusivity_mm2_per_s": 3.5, "isochoric_heat_capacity_MJ_per_m3_K": 1.66, "heat_carriers": {"median_free_path_nm": 94, "median_speed_km_per_s": 2.1, "median_lifetime_ps": 42, "percent_of_heat_capacity_that_carries_half_the_heat": 0.93}, "frequency_below_which_heat_is_carried_cm-1": {"50%": 40, "90%": 84}, "percent_of_heat_by_frequency_cm-1": {"0 to 20": 13, "20 to 40": 37, "40 to 60": 33, "60 to 80": 7, "80 to 100": 3, "100 to 120": 3, "over 120": 4}, "percent_of_heat_by_branch": {"1": 27, "2": 28, "3": 13, "4": 6, "5": 7, "6": 1, "7 to 96": 17}, "modes_that_carry_the_most_heat": [{"branch": 2, "at": "q = (1/3, 1/7, 1/7)", "equivalent_wavevectors": 8, "frequency_cm-1": 30, "speed_km_per_s": 2.5, "lifetime_ps": 56, "percent_of_heat": 2.9}, {"branch": 3, "at": "q = (0, 0, 1/7)", "equivalent_wavevectors": 2, "frequency_cm-1": 36, "speed_km_per_s": 4.6, "lifetime_ps": 47, "percent_of_heat": 2.6}, {"branch": 1, "at": "q = (0, 1/7, 0)", "equivalent_wavevectors": 2, "frequency_cm-1": 14, "speed_km_per_s": 2.3, "lifetime_ps": 250, "percent_of_heat": 2.6}, {"branch": 1, "at": "q = (1/3, 1/7, 1/7)", "equivalent_wavevectors": 8, "frequency_cm-1": 28, "speed_km_per_s": 2.2, "lifetime_ps": 61, "percent_of_heat": 2.5}, {"branch": 2, "at": "q = (0, 1/7, 0)", "equivalent_wavevectors": 2, "frequency_cm-1": 15, "speed_km_per_s": 2.4, "lifetime_ps": 220, "percent_of_heat": 2.5}, {"branch": 3, "at": "q = (0, 1/7, 1/7)", "equivalent_wavevectors": 4, "frequency_cm-1": 41, "speed_km_per_s": 4.0, "lifetime_ps": 36, "percent_of_heat": 2.5}, {"branch": 1, "at": "q = (0, 1/7, 1/7)", "equivalent_wavevectors": 4, "frequency_cm-1": 21, "speed_km_per_s": 2.2, "lifetime_ps": 110, "percent_of_heat": 2.5}, {"branch": 2, "at": "q = (1/3, 1/7, 0)", "equivalent_wavevectors": 4, "frequency_cm-1": 23, "speed_km_per_s": 2.2, "lifetime_ps": 96, "percent_of_heat": 2.3}], "heat_capacity_weighted_anharmonic_linewidth_percent_of_frequency": 1.2, "cubic_forces_at_classical_thermal_displacements_percent_of_harmonic": 22, "four_phonon_percent_of_heat_carrying_phonons_scattering": 11, "tunnelling_percent_of_conductivity": null}, "structure": {"cell": {"a": 13.689, "b": 8.01, "c": 6.45}, "sites": [["Li", "4a", 0.0803, 0.2467, 0], ["Li", "4a", 0.1648, 0.9977, 0.4978], ["Mn", "4a", 0.1657, 0.4935, 0.4969], ["Sn", "4a", 0.0852, 0.7441, 0.9961], ["S", "4a", 0.0804, 0.2478, 0.6189], ["S", "4a", 0.0887, 0.7439, 0.6226], ["S", "4a", 0.1669, 0.4983, 0.1215], ["S", "4a", 0.1668, 0.9916, 0.1184]], "relaxed_in": "r²SCAN", "starting_structure": "a calculated one from the Materials Project"}, "ground_state": {"method": "r²SCAN", "program": "dft", "energy_above_hull_meV_per_atom": 0, "magnetic_order": "antiferromagnetic"}, "notes_on_the_results": {"notes": ["The conductivity would be 12% higher without four-phonon scattering, and unchanged in the relaxation-time approximation.", "Our own correction for the longest sound waves, which phono3py's mesh samples poorly, gives 15% of the conductivity.", "The grains' walls are taken to scatter every phonon. The conductivity in grains includes 0.17 W/(m K) of tunnelling, which was calculated again with the walls' scattering added to the modes' widths. The values by axis within one grain include tunnelling.", "By the fitted force constants, the lowest optical mode at Γ is 45 cm⁻¹, moving the atoms mostly along b, with 48% of its kinetic energy on Sn, 36% on S (12% on S3 and 10% on S4) and 12% on Mn; and the lowest mode of the waves that double the cell, at q = (1/2, 0, 0), is 27 cm⁻¹, moving the atoms mostly along b, with 40% of its kinetic energy on Sn, 39% on S (10% on S4 and 10% on S3) and 17% on Mn. Under 40 cm⁻¹ the fit can be off by tens of cm⁻¹, and can hide a weak instability. A mode can be low because its atoms are heavy, so these shares needn't show which atom is held most loosely.", "A separate calculation of its harmonic spectrum, by frozen waves, found no imaginary mode at its own wavevectors.", "The remaining notes are on the crystal's structure and ground state.", "Without a U, the gap in r²SCAN of a compound with moments on an open d shell can be several times too narrow."]}, "run_times": {"this_property": ["Drawing of randomly displaced supercells: 4 s on 4 vCPUs (AMD EPYC).", "r²SCAN single point, 74 runs (spin-polarised): from 24 s (96 atoms, 3 k-points) to 4.4 min (160 atoms, 2×2×2 k-mesh) on 16 vCPUs (Intel Xeon), summing to 1.9 h.", "PBEsol+U single point (32 atoms, 18 k-points, spin-polarised): 72 s on 4 vCPUs (Intel Xeon).", "PBEsol+U single point (32 atoms, 60 k-points, spin-polarised): 63 s on 16 vCPUs (Intel Xeon).", "PBEsol+U relaxation (32 atoms, 18 k-points, spin-polarised, 5 steps): 42 s on 16 vCPUs (Intel Xeon).", "PBEsol+U single point with band energies, 2 runs (32 atoms, 60 k-points, spin-polarised): 28 s (bands at 5 k-points) and 2.4 min (bands at 44 k-points) on 16 vCPUs (Intel Xeon).", "PBEsol+U DFPT permittivity and Born charges with their ground state (32 atoms, 24 k-points, further k-points of its own for the field's response, spin-polarised): 4.8 min on 16 vCPUs (Intel Xeon).", "phono3py and FourPhonon, phonon Boltzmann transport with three-phonon scattering and randomly sampled four-phonon processes, after a fit of force constants to given forces (32 atoms, 147 three-phonon q-points): 10 min on 16 vCPUs (AMD EPYC).", "Together these used 36 vCPU-hours."]}}